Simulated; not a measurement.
{"what": "The passage of one Ni atom through monolayer 1H-WSe₂ with no defect, at 6% biaxial tension.", "series": ["Metals through monolayer 1H-WSe₂ with no defect, at 6% biaxial tension (the metal changes)", "Ni through monolayer 1H-WSe₂ with no defect, under biaxial tension (the strain changes)"], "method": "Plane-wave PAW DFT in our DFT code, with a smooth cutoff about 480 eV, Gaussian smearing of 0.01 eV, a dipole correction and a search for lower electronic states at each minimum and top. Structures, and every value that names no other method, are from r²SCAN+rVV10 on Γ alone, at its own lattice constant. The values of HSE06+rVV10, rev-vdW-DF2, RPBE are single points at those structures, and not their own minima or saddles. HSE06's rVV10 has our DFT code's own fitted damping. RPBE has no dispersion. Each value under energies includes the change that r²SCAN+rVV10 gave on a Γ-centred 3×3 k-mesh. The periodic cell is neutral, with one guest, and the sheet free-standing, with no substrate, metal film or field. Energies are static, with no zero-point or thermal terms, and with collinear spin and no spin–orbit coupling.", "search": "The learned potential PET-MAD-S 1.6 proposed the structures: it dropped the atom on up to ten spots of each face (or of one, where they're alike) and put it at 16 random places in the sheet, all within 2.6 Å of the cell's middle, and relaxed 6 ways through, of which 2 had their minima relaxed in DFT. The minima and tops given here were then relaxed in r²SCAN+rVV10, with every atom free and the cell fixed, the tops by a climbing elastic band. The atom was also dropped on any of the usual sites that those lacked in r²SCAN+rVV10 itself. The path is the lowest over all those hops, which may be joined through copies by symmetry. Hops that looked far lower than the highest weren't climbed. No path was tried on which the atom stays behind in place of one of the sheet's, so a lower route may exist.", "lab_check": "The barriers are unchecked, as we found no measured one for a metal's passage through a known opening. Against related measurements, mostly on supported sheets or bulk crystals, r²SCAN+rVV10 missed two of our marks. Taking a top under the free atom's energy plus 0.3 eV as passable, it gave 4 of 5 reported outcomes (3 of them inferred with DFT's help), but not the only one that was blocked, Au at bilayer silica. For K on graphene it gave a binding 46% (0.46 eV) stronger, and a height just over 7% lower, than those on graphite, against marks of 25% and 7%. It met our marks on 6 bond lengths in graphene's holes (1.2% off on average; 4 are EXAFS fits of N-doped carbon powders) and on adatoms' sites and magnetism (5 of 6 right, but not Co's site).", "known_errors": "The search can miss a lower path or minimum. A second one, with other random starts and twice the effort, moved 5 of 58 random cases' barriers by over 0.1 eV: one down by 0.4 eV (53%), and four up by 8 to 14%. Another learned potential led DFT to a barrier over 0.1 eV lower in 2 of 27 (by 4 to 5%), and to such a deeper minimum in 1 of 28 (by 7% of its binding). Cells about twice as large moved 10 barriers by 0.05 eV on average (1.5% of their mean, but 45% of the smallest), and their binding energies by up to 7%, though the cases that depend most on the k-mesh weren't among them. In 4 cases VASP, on the same structures, differed by up to 0.02 eV in the barrier (at most 8%) and up to 0.13 eV in the binding energy (29% of that one).", "definitions": "A minimum counts if the guest has pulled none of the sheet's atoms from its place, or else only where no other was found. A landing is the lowest such one that an atom dropped from that side relaxed into, which can lie within the sheet, or at which the proposed paths stopped at over 2.2 Å from the middle on that side, if the way from there has the same top. A barrier is the path's top over that landing, so it leaves out the energy to get away again afterwards. The binding energy is the free atom's and the empty sheet's, less that of the deepest minimum that counts, which needn't lie on the path. A height is over the sheet's middle plane, as that lies about the atom. The solid metal is fcc Ni.", "empty_sheet": {"cell": "W27Se54", "unstrained_lattice_constant_A": 3.299, "faces_are_alike": true, "widest_straight_channel_radius_to_the_nuclei_A": 2.02, "cell_moment_muB": {"r²SCAN+rVV10": 0.0, "HSE06+rVV10": 0.0, "rev-vdW-DF2": 0.0, "RPBE": 0.0}, "highest_filled_and_lowest_empty_level_from_the_upper_vacuum_eV": {"r²SCAN+rVV10": [-5.33, -4.56], "HSE06+rVV10": [-5.57, -4.47]}}, "free_atom_moment_muB": {"r²SCAN+rVV10": 2.0, "HSE06+rVV10": 2.0, "rev-vdW-DF2": 2.0, "RPBE": 2.0}, "energies": {"barrier_from_above_eV": {"r²SCAN+rVV10": 0.83, "HSE06+rVV10": 0.79, "rev-vdW-DF2": 0.77, "RPBE": 0.79}, "binding_energy_eV": {"r²SCAN+rVV10": 3.83, "HSE06+rVV10": 2.99, "rev-vdW-DF2": 3.85, "RPBE": 2.9}, "top_over_the_free_atom_eV": {"r²SCAN+rVV10": -3.0, "HSE06+rVV10": -2.2, "rev-vdW-DF2": -3.08, "RPBE": -2.12}, "deepest_minimum_over_the_solid_metal_eV": {"r²SCAN+rVV10": 1.02}, "top_over_the_solid_metal_eV": {"r²SCAN+rVV10": 1.85}}, "agreement": {"barrier_from_above": "The 4 functionals span 0.06 eV (7% of r²SCAN+rVV10's value), and agree on the sign.", "binding_energy": "The 4 functionals span 0.95 eV (25% of r²SCAN+rVV10's value), and agree on the sign.", "top_over_the_free_atom": "The 4 functionals span 0.96 eV (32% of r²SCAN+rVV10's value), and agree on the sign."}, "rates": {"about": "log₁₀ of the passages a second of an atom at the upper landing, by Arrhenius's law with an assumed, and not calculated, attempt frequency of 10¹³ per second. It leaves out getting away on the far side, and the atom's leaving by easier ways.", "at_100_C": {"r²SCAN+rVV10": 1.8, "HSE06+rVV10": 2.3, "rev-vdW-DF2": 2.6, "RPBE": 2.3, "spread_in_decades": 0.8}, "at_400_C": {"r²SCAN+rVV10": 6.8, "HSE06+rVV10": 7.1, "rev-vdW-DF2": 7.2, "RPBE": 7.1, "spread_in_decades": 0.4}}, "landing_from_above": {"height_A": 0.77, "nearest_neighbours_A": {"Se": [2.34, 2.34, 2.34], "W": [2.36, 2.36, 2.36]}, "guest_hirshfeld_moment_muB": 0.0, "guest_bader_charge_e": -0.06, "largest_move_of_a_sheet_atom_A": 0.23, "cell_moment_muB": {"r²SCAN+rVV10": 0.0, "HSE06+rVV10": 0.0, "rev-vdW-DF2": 0.0, "RPBE": 0.0}, "highest_filled_and_lowest_empty_level_from_the_upper_vacuum_eV": {"r²SCAN+rVV10": [-5.32, -4.52], "HSE06+rVV10": [-5.57, -4.44]}}, "top_of_the_path": {"height_A": -0.0, "nearest_neighbours_A": {"W": [2.32, 2.32, 2.32], "Se": [2.59, 2.59, 2.59, 2.59, 2.59, 2.59]}, "guest_hirshfeld_moment_muB": 0.0, "guest_bader_charge_e": 0.0, "largest_move_of_a_sheet_atom_A": 0.3, "cell_moment_muB": {"r²SCAN+rVV10": 0.0, "HSE06+rVV10": 0.0, "rev-vdW-DF2": 0.0, "RPBE": 0.0}, "highest_filled_and_lowest_empty_level_from_the_upper_vacuum_eV": {"r²SCAN+rVV10": [-5.12, -4.6], "HSE06+rVV10": [-5.4, -4.51]}, "energy_of_bending_the_sheet_alone_eV": 1.44}, "path": {"about": "From above to below, in r²SCAN+rVV10, without the finer mesh. Energies count from the landing from above, and the images' include the smearing's entropy.", "steps": [{"minimum_eV": 0.0, "height_A": 0.77, "nearest_neighbours_A": {"Se": [2.34, 2.34, 2.34], "W": [2.36, 2.36, 2.36]}}, {"hop": "climbed", "top_eV": 0.87, "images_height_A": [0.77, 0.58, -0.0, -0.58, -0.78], "images_eV": [0.0, 0.14, 0.87, 0.14, 0.0], "images_cell_moment_muB": [0, 0, 0, 0, 0]}, {"minimum_eV": 0.0, "height_A": -0.77, "nearest_neighbours_A": {"Se": [2.34, 2.34, 2.34], "W": [2.36, 2.36, 2.36]}}], "higher_paths_tops_eV": [1.81]}, "structures": {"about": "Cartesian positions in Å, from r²SCAN+rVV10, of the guest and of 24 of the sheet's atoms about its way.", "cell": [[15.737, 9.086, 0.0], [-15.737, 9.086, 0.0], [0.0, 0.0, 17.0]], "empty": ["W 5.25 -1.01 0.00", "W 3.50 2.02 0.00", "Se 5.25 1.01 1.60", "W 0.00 2.02 0.00", "Se 1.75 1.01 1.60", "Se 1.75 1.01 -1.60", "Se 0.00 4.04 1.60", "Se 0.00 4.04 -1.60", "W 1.75 5.05 0.00", "Se 3.50 4.04 -1.60", "W 0.00 -4.04 0.00", "W -1.75 -1.01 0.00", "Se 0.00 -2.02 1.60", "Se 0.00 -2.02 -1.60", "W 3.50 -4.04 0.00", "W 1.75 -1.01 0.00", "Se 3.50 -2.02 1.60", "Se 3.50 -2.02 -1.60", "W -5.25 -1.01 0.00", "Se -3.50 -2.02 1.60", "Se -3.50 -2.02 -1.60", "W -3.50 2.02 0.00", "Se -1.75 1.01 1.60", "Se -1.75 1.01 -1.60"], "landing_from_above": ["Ni 0.00 0.00 0.88", "W 5.27 -1.03 -0.01", "W 3.54 2.05 0.02", "Se 5.29 1.00 1.60", "W 0.00 2.23 0.09", "Se 1.89 1.09 1.74", "Se 1.75 1.01 -1.47", "Se 0.00 4.19 1.66", "Se 0.00 4.11 -1.63", "W 1.74 5.08 -0.01", "Se 3.49 4.04 -1.60", "W 0.00 -4.09 0.02", "W -1.93 -1.11 0.09", "Se 0.00 -2.18 1.74", "Se 0.00 -2.02 -1.47", "W 3.53 -4.05 -0.01", "W 1.93 -1.11 0.09", "Se 3.63 -2.09 1.66", "Se 3.56 -2.05 -1.63", "W -5.27 -1.03 -0.01", "Se -3.63 -2.09 1.66", "Se -3.56 -2.05 -1.63", "W -3.54 2.05 0.02", "Se -1.89 1.09 1.74", "Se -1.75 1.01 -1.47"], "top_of_the_path": ["Ni 0.00 0.00 0.00", "W 5.29 -1.05 0.00", "W 3.54 2.04 0.00", "Se 5.26 1.00 1.60", "W 0.00 2.32 0.00", "Se 1.79 1.03 1.57", "Se 1.79 1.03 -1.57", "Se 0.00 4.20 1.66", "Se 0.00 4.20 -1.66", "W 1.74 5.11 0.00", "Se 3.49 4.06 -1.60", "W 0.00 -4.08 0.00", "W -2.01 -1.16 0.00", "Se 0.00 -2.06 1.57", "Se 0.00 -2.06 -1.57", "W 3.55 -4.06 0.00", "W 2.01 -1.16 0.00", "Se 3.64 -2.10 1.66", "Se 3.64 -2.10 -1.66", "W -5.29 -1.05 0.00", "Se -3.64 -2.10 1.66", "Se -3.64 -2.10 -1.66", "W -3.54 2.04 0.00", "Se -1.79 1.03 1.57", "Se -1.79 1.03 -1.57"]}, "run_times": ["relaxation with r²SCAN+rVV10 in our DFT code (3 atoms): 8 s on 8 vCPUs (AMD EPYC).", "starting structures, relaxed by the learned potential PET-MAD-S 1.6 (81 atoms): 40 s on 4 vCPUs (AMD EPYC).", "r²SCAN+rVV10 relaxations in our DFT code, with searches for lower electronic states, 8 runs (81 to 82 atoms): 154 to 5,114 s each on 16 vCPUs (AMD EPYC, AMD EPYC 9755, Intel Xeon).", "a search for resting places and paths, by the learned potential PET-MAD-S 1.6 (82 atoms): 435 s on 8 vCPUs (AMD EPYC).", "r²SCAN+rVV10 climbing elastic band in our DFT code, with a search for lower electronic states at its top, 3 runs (82 atoms): 1,181 to 4,545 s each on 16 vCPUs (Intel Xeon).", "single points in our DFT code, with searches for lower electronic states, by r²SCAN+rVV10, rev-vdW-DF2, RPBE, 4 runs (1 to 82 atoms): 107 to 2,456 s each on 16 vCPUs (AMD EPYC, Intel Xeon).", "HSE06+rVV10 single point in our DFT code, started from r²SCAN+rVV10's, with searches for lower electronic states, 2 runs (82 atoms): 56 to 83 s each on one H100.", "single points in our DFT code, with searches for lower electronic states, by r²SCAN+rVV10 (81 atoms): 1,392 s on 16 vCPUs (Intel Xeon).", "HSE06+rVV10 single point in our DFT code, started from r²SCAN+rVV10's, with searches for lower electronic states, 2 runs (1 to 81 atoms): 30 to 46 s each on one H200.", "r²SCAN+rVV10 relaxation of the solid metal in our DFT code (1 atoms): 8 s on 8 vCPUs (AMD EPYC)."]}